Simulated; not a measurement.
{"formula": "TmCd3", "space_group": "Cmcm", "property": "plasma frequency and Fermi velocity", "method": {"name": "r²SCAN", "program": "Our DFT code and BoltzTraP2 26.3.1", "known_error": "In our tests on 28 metals, its plasma frequencies missed the measured ones by 13% in the median and were mostly too high, most of all in the magnets Fe and FeSn, at 1.7 and 2.6 times the measured."}, "notes": ["BoltzTraP2 interpolated the bands from 469 irreducible k-points. The sums over the Fermi surface are at 300 K, without spin–orbit coupling. The plasma frequency is Drude's, unscreened. All electrons are taken to have one mean free path λ, which isn't calculated. Correlations that make electrons heavier are left out.", "The remaining notes are on the crystal's structure and ground state.", "Tm is calculated as trivalent, with its 4f electrons held in the core, so their moment and levels are left out. Its PAW file is pslibrary's, regenerated with an added f projector that was set by agreement with VASP."], "caution": "The crystal's structure or ground state is in some doubt; see the notes after the results.", "structure": {"cell": {"a": 7.092, "b": 10.674, "c": 4.785}, "sites": [["Tm", "4c", 0, 0.1325, 0.25], ["Cd", "4c", 0, 0.677, 0.25], ["Cd", "8g", 0.2149, 0.4047, 0.25]], "relaxed_in": "r²SCAN", "starting_structure": "a measured one from the Crystallography Open Database"}, "values": {"plasma_frequency_eV": 4.86, "rms_fermi_velocity_1e5_m_per_s": 7.17, "resistivity_times_mean_free_path_1e-16_ohm_m2": 15.9, "lowest_plasma_frequency_eV": 3.94, "highest_plasma_frequency_eV": 5.67, "resistivity_times_mean_free_path_along_best_axis_1e-16_ohm_m2": 11.5, "resistivity_times_mean_free_path_along_worst_axis_1e-16_ohm_m2": 22.4}, "ground_state": {"method": "r²SCAN", "program": "our DFT code", "energy_above_hull_meV_per_atom": 0, "magnetic_order_without_4f_moments": "none"}, "notes_on_the_results": {"notes": ["The plasma frequency is 5.67 eV along c, 4.83 along b and 3.94 along a, with a root mean square of 4.86. On their own k-mesh, these sums have 0.40 states per eV and atom at the Fermi level.", "The resistivity times λ is 11.5 × 10⁻¹⁶ Ω m² along c, 17.5 along b and 22.4 along a, with a harmonic mean of 15.9.", "The remaining notes are on the crystal's structure and ground state.", "Only estimates put some other structures of this formula higher, so one may still be lower. They rest on stored DFT results in VASP's r²SCAN, shifted by a fit to the scale of our DFT code's r²SCAN. Only the shift depends on structures that a learned potential relaxed."]}, "run_times": {"this_property": ["Our DFT code, r²SCAN single point with band energies (8 atoms, 252 k-points, bands at 80 k-points): 28 s on 4 vCPUs (AMD EPYC).", "Our DFT code, r²SCAN single point with band energies, 4 runs (8 atoms, 252 k-points): from 9 s (bands at 195 k-points) to 17 s (bands at 469 k-points) on 16 vCPUs (AMD EPYC), summing to 58 s.", "BoltzTraP2, band interpolation and Boltzmann transport, 3 runs (8 atoms, 5 bands): from 6 s (80 irreducible k-points) to 7 s (469 irreducible k-points) on 4 vCPUs (AMD EPYC), summing to 20 s.", "Together these used 19 vCPU-minutes."]}}